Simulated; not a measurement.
{"property": "capture of carriers at a defect's level", "host": "monoclinic HfO₂", "formula": "HfO2", "space_group": "P2_1/c", "defect": "N on a site of O next to N on a site of O", "symbol": "N_O–N_O", "level": "(0/-1)", "lies_on": "site 2 of O's 2 kinds (3 Hf at a mean 2.08 Å in the crystal) and site 2 of O's 2 kinds (3 Hf at a mean 2.08 Å in the crystal)", "method": "Every value is calculated by DFT, and not measured, in our plane-wave PAW DFT code. Each is under its method's name: the screened hybrid HSE06; DD-r²SCAN, which is r²SCAN with a share of 1/ε∞ = 0.22 of unscreened exact exchange; the middle-range hybrid HISS; or plain r²SCAN, whose gap is too narrow. The cell has 144 sites, on r²SCAN's lattice, with one mean-value k-point and smooth cutoffs centred on 510 eV (HSE06 and HISS) and 540 eV (DD-r²SCAN and r²SCAN). Each charge's start came from a search of many sites, shapes and spins in r²SCAN and HSE06, on an earlier build. HSE06 relaxed those starts. To find two states that a downhill path joins, one charge's structure is then given the other charge and relaxed. Each method relaxed both states at those spins, and followed each along the line through the minima, with closed shells kept unpolarised. Lower electronic states were searched for at both minima's structures, and not at the other points. The points take a looser SCF tolerance than the default, which moved a test's energy by under 0.2 meV. Where the carrier leaves its orbital on the defect, the difference of the two curves is extended as a straight line. Levels have Kumagai and Oba's correction (Phys. Rev. B 89, 195205), and count from that method's own band edges. The ions beyond the cell are added, as a second vibration that a point charge displaces, to the relaxation energies, Huang–Rhys factors, light, barriers and cross-sections. Cross-sections follow Alkauskas, Yan and Van de Walle (Phys. Rev. B 90, 075202), on each method's anharmonic curves. All take HSE06's electron–phonon coupling with the bands within 26 meV of the edge, uncorrected for the cell's charge, and a point charge's Sommerfeld factor at HSE06's harmonic mean mass. That analysis is by our own code. There is no spin–orbit coupling, dispersion term, vibrational entropy or narrowing of the gap by vibrations.", "lab_check": {"result": "This kind missed most of the marks that were set before it was compared with measurements. Only its levels passed. The figures are HSE06's, mostly for Si, Ge and GaN, and no gate oxide or silicon nitride was checked.", "levels": "Passed in HSE06 and DD-r²SCAN, and missed in the other two. 55 of 57 were found, and missed by 0.13 eV on average (10% of the gap), and by up to 0.67. DD-r²SCAN's missed by 0.13, HISS's by 0.18 and r²SCAN's by 0.28. Differences within a host missed by 0.14 eV, which is 90% of their mean size, though those over 0.2 eV had the right sign in 93% of pairs. The only three in oxides (Ga₂O₃ and ZnO) were all about 0.4 eV too shallow (34 to 71% of their depth). HSE06's gaps of GaN and AlN are 8% too narrow, and the other hybrids' 5 to 16% too wide. Oxides' gaps may be further off.", "relaxation_energies": "Missed. 20 were too large by 0.17 eV on average (53% of the measured mean), as an offset and not a factor, and the other hybrids' were larger still. In GaN about 0.07 eV of that comes from how the measured ones are defined. Changes within a host were good to 28%, and those over 0.1 eV had the right sign in 96% of pairs. Ten phonon energies were 37% too low, largely as they leave out the ions beyond the cell.", "light": "Missed. All 16 energies were too low, by 0.45 eV on average (17%; DD-r²SCAN's missed by 12% and HISS's by 11%) and by up to 1.3 in ZnO, though changes over 0.2 eV within a host all had the right sign. Ten widths in GaN were within 11% on average, but their order was unreliable.", "cross_sections": "Missed badly. 30 of 44 got a value. The 16 that release under three times their relaxation energy were off by a median factor of 10, and by up to 10⁵. The other 14 were off by a median factor of about 6,000, and by up to 10¹⁰ or more, nearly all too low, as were all 7 at attractive centres.", "barriers": "Missed. The cross-sections' own had a value for only 11, which missed by 0.02 eV on average, or as much as their size. Of the 16 classical barriers on the curves, 8 were under 0.1 eV, and the rest were 0.12 to 2.3 eV. So a high barrier or a small cross-section here doesn't show that the real capture is slow."}, "known_error": "A random sample, of 69 levels of 25 defects, was repeated in HSE06 in a cell about twice as large, at one k-point. In gaps over 2 eV the levels moved by 0.3% of the gap on average, the relaxation energies by 1.5% of their mean and the barriers by 5% of theirs. In narrower gaps those were 1.3%, 7% and 27%, the last mostly in a few cases. Cross-sections typically moved under twofold, but at worst by over 10⁵ (in Ge). By the later, fuller set of those repeats, about one in nine distances between the minima, and one in seven Huang–Rhys factors, moved by 10% or more. Searching 26 crossings in all coordinates changed their barriers by about 20% of their mean, and lowered 5 by over 0.1 eV. In a small cell, VASP's HSE06 repeated 172 sums of the two relaxation energies to 0.3% of their mean in the wider gaps, and to 0.5% in the narrower. In one more it ended in another electronic state, and was 55% higher. A barrier that rests on an extended curve is rough. Searching 61 defects again, with three times the random moves, found a lower state at 7 of their 183 stable charges (4%).", "definitions": "Q is the mass-weighted distance along the straight line from the higher charge's minimum (x = 0) to the lower's (x = 1). A charge's relaxation energy is its energy at the other's structure above its own minimum. Its phonon energy is from the cell's curvature along Q about that minimum, and its Huang–Rhys factor counts the phonons in its relaxation. A barrier on the curves is the least classical energy at which the two states meet, with the carrier at its band's edge. Tunnelling or a crossing off the line can make a real activation energy far lower, and a repulsive centre's field adds to it. Marcus's is (released − λ)²/4λ, for the mean relaxation energy λ, where the two are within twofold. A capture is inverted if it releases more than the final charge's relaxation energy. Light's energies are vertical ones, between the level and that band's edge. They're given where they lie in the gap and both charges keep the carrier on the defect, and don't show that it glows. A width is at half height, for a Gaussian. It takes one vibration along the line for all those in the cell, and so is narrower than they would give wherever soft and stiff ones both take part. A cross-section is for direct capture by many phonons alone, into one final structure, and is the coefficient over √(3kT/m), with the density-of-states mass. It leaves out capture through excited or hydrogen-like states, other vibrations, Auger capture and light, so a real one can be far larger. The carrier is taken to be in its band, though many oxides trap holes by themselves. A host's atom between the sites, with an empty site beside it, has sometimes just swung aside by about 1 Å, with its bonds whole. A small v is a vacancy.", "notes_with_values_in_HSE06_unless_they_name_another_method": ["In this host HSE06 traps a hole with no defect, about 0.11 eV from its band's edge. So a defect binds one only by as much as its level is deeper than that.", "Some of these results are doubtful; see the notes after them."], "band_gap_eV": {"HSE06": 5.72, "DD-r²SCAN": 6.58, "HISS": 6.58, "r²SCAN": 4.59}, "level_above_valence_band_eV": {"HSE06": 4.97, "DD-r²SCAN": 5.43, "HISS": 5.67, "r²SCAN": 4.15}, "distance_between_the_minima_u½Å": {"HSE06": 3.83, "DD-r²SCAN": 3.9, "HISS": 3.92, "r²SCAN": 3.77}, "longest_move_of_an_atom_Å": {"HSE06": 0.28, "DD-r²SCAN": 0.3, "HISS": 0.3, "r²SCAN": 0.27}, "part_of_each_relaxation_energy_from_ions_beyond_the_cell_eV": 0.28, "states": [{"charge": 0, "net_spin_μB": 0, "structure_in_HSE06": "One N lies between the sites, with 1 N at 1.48 Å, 3 Hf at 2.10 to 2.43 Å and 1 O at 2.72 Å. One N lies 0.34 Å from a 3-fold site of O, with 1 N at 1.48 Å, 3 Hf at 2.05 to 2.12 Å and 1 O at 2.53 Å. A 3-fold site of O is empty, 1.24 Å from the N and 2.51 Å from the N. Those two atoms are 1.48 Å apart.", "relaxation_energy_eV": {"HSE06": 1.28, "DD-r²SCAN": 1.35, "HISS": 1.41, "r²SCAN": 1.2}, "phonon_energy_meV": {"HSE06": 24, "DD-r²SCAN": 25, "HISS": 25, "r²SCAN": 24}, "Huang_Rhys_factor": {"HSE06": 44.0, "DD-r²SCAN": 47.0, "HISS": 48.0, "r²SCAN": 42.0}}, {"charge": -1, "net_spin_μB": 1, "structure_in_HSE06": "One N lies between the sites, with 1 N at 1.48 Å, 3 Hf at 2.09 to 2.23 Å and 2 O at 2.71 Å. One N lies on a 3-fold site of O, with 1 N at 1.48 Å, 3 Hf at 2.05 to 2.13 Å and 1 O at 2.58 Å. A 3-fold site of O is empty, 1.52 Å from the N and 2.72 Å from the N. Those two atoms are 1.48 Å apart.", "relaxation_is_a_rough_one_from_an_extended_curve_in": "r²SCAN", "relaxation_energy_eV": {"HSE06": 1.05, "DD-r²SCAN": 1.15, "HISS": 1.19, "r²SCAN": 0.96}, "phonon_energy_meV": {"HSE06": 24, "DD-r²SCAN": 24, "HISS": 25, "r²SCAN": 22}, "Huang_Rhys_factor": {"HSE06": 36.0, "DD-r²SCAN": 39.0, "HISS": 40.0, "r²SCAN": 33.0}}], "electron_capture": {"reaction": "N_O–N_O(0) + e⁻ → N_O–N_O(-1)", "centre": "neutral", "energy_released_eV": {"HSE06": 0.75, "DD-r²SCAN": 1.15, "HISS": 0.91, "r²SCAN": 0.44}, "barrier_on_the_curves_eV": {"HSE06": 0.03, "DD-r²SCAN": 0.0, "HISS": 0.02, "r²SCAN": 0.09}, "Marcus's_barrier_eV": {"HSE06": 0.04, "DD-r²SCAN": 0.0, "HISS": 0.03, "r²SCAN": 0.1}, "absorbed_light_that_frees_the_carrier_eV": {"HSE06": 2.03, "DD-r²SCAN": 2.5, "HISS": 2.32, "r²SCAN": 1.64}, "direct_multiphonon_cross_section_at_300_K_cm²": {"HSE06": 7e-16, "DD-r²SCAN": 2.2e-15, "HISS": 8.5e-16, "r²SCAN": 7.3e-17}, "its_range_among_the_hybrids_in_decades": 0.5, "in_HSE06": {"coupling_eV_per_u½Å": 0.0068, "coupling_taken_at": "N_O–N_O(-1)", "Sommerfeld_factor_at_300_K": 1.0, "coefficient_at_300_K_cm³_per_s": 6.6e-09, "cross_section_cm²": {"150 K": 8.9e-16, "450 K": 6e-16}, "its_activation_energy_near_300_K_eV": -0.01}}, "hole_capture": {"reaction": "N_O–N_O(-1) + h⁺ → N_O–N_O(0)", "centre": "attractive", "energy_released_eV": {"HSE06": 4.97, "DD-r²SCAN": 5.43, "HISS": 5.67, "r²SCAN": 4.15}, "barrier_on_the_curves_eV": {"HSE06": "over 2.5", "DD-r²SCAN": "over 2.5", "HISS": "over 2.5"}, "Marcus's_barrier_eV": {"HSE06": "over 2.5", "DD-r²SCAN": "over 2.5", "HISS": "over 2.5", "r²SCAN": 2.19}, "emitted_light_eV": {"HSE06": 3.69, "DD-r²SCAN": 4.08, "HISS": 4.26, "r²SCAN": 2.95}, "its_width_at_0_K_eV": {"HSE06": 0.51, "DD-r²SCAN": 0.52, "HISS": 0.53, "r²SCAN": 0.5}, "absorbed_light_that_frees_the_carrier_eV": {"DD-r²SCAN": 6.58}, "doubts_on_the_cross_section": "In HSE06 the capture releases over three times its relaxation energy, where one vibration gives far too little, and other routes usually take over. An attractive centre often captures much faster through its hydrogen-like states.", "direct_multiphonon_cross_section_at_300_K_cm²": {"HSE06": "under 1e-24", "DD-r²SCAN": "under 1e-24", "HISS": "under 1e-24", "r²SCAN": "under 1e-24"}, "in_HSE06": {"coupling_eV_per_u½Å": 0.0007, "coupling_taken_at": "N_O–N_O(0)", "Sommerfeld_factor_at_300_K": 15.0}}, "agreement_between_methods": {"the_level_lies": {"in the gap's upper half": "HSE06, DD-r²SCAN, HISS and r²SCAN"}, "the_lower_barrier_on_the_curves_is": {"the electron's": "HSE06, DD-r²SCAN, HISS and r²SCAN"}, "the_electron's_capture_is": {"not inverted": "HSE06, HISS and r²SCAN", "inverted": "DD-r²SCAN"}, "the_hole's_capture_is": {"inverted": "HSE06, DD-r²SCAN, HISS and r²SCAN"}, "range_of_λ_among_the_hybrids_as_percent_of_its_mean": 11}, "atoms_in_HSE06": {"orbital_that_takes_the_carrier": "By Löwdin's projections at x = 0.5 and one k-point, which can make like atoms differ, it has 28% on Hf5 (mostly d), 23% on Hf1 (mostly d) and 16% on Hf4 (mostly d), and 3% on the half of the atoms that is furthest from the defect.", "bonds_and_near_distances_that_change_most_Å_from_0_to_-1": ["Hf1–Hf5 3.50 → 3.29", "Hf2–N1 2.425 → 2.230", "Hf1–O8 2.162 → 2.330", "Hf1–O9 2.269 → 2.404", "Hf3–N1 3.112 → 3.016", "Hf6–O1 2.151 → 2.075", "Hf5–O10 2.031 → 2.099"], "columns": "atom | place at x = 0, in Å from the defect's middle | move to x = 1, in Å | moments at x = 0 and 1, in μB | Bader charges likewise", "nearest_atoms": ["N1 | -0.05 0.35 0.01 | -0.03 0.01 0.28 | 0.00 0.05 | -1.18 -1.20", "N2 | -0.09 -0.53 1.19 | -0.10 -0.11 0.17 | 0.00 0.02 | -1.17 -1.17", "Hf1 | 1.80 1.24 -0.77 | -0.16 -0.09 -0.06 | 0.00 0.25 | 2.73 2.54", "Hf2 | -1.39 0.86 1.97 | -0.01 0.02 0.04 | 0.00 0.01 | 2.69 2.66", "Hf3 | 1.49 -1.80 1.65 | 0.02 0.01 0.03 | 0.00 0.01 | 2.72 2.72", "Hf4 | -1.09 -1.41 -0.46 | 0.06 0.06 0.00 | 0.00 0.16 | 2.62 2.54", "Hf5 | -0.67 0.90 -3.22 | 0.05 -0.06 0.03 | 0.00 0.28 | 2.73 2.48", "O1 | 1.05 1.79 -2.68 | 0.04 0.05 -0.09 | 0.00 0.03 | -1.38 -1.39", "O2 | -2.00 -0.28 -2.12 | -0.06 0.02 0.01 | 0.00 0.03 | -1.42 -1.44", "O3 | 0.72 -2.42 -0.29 | 0.04 0.04 0.01 | 0.00 0.01 | -1.37 -1.38", "O4 | 0.53 -0.69 -3.73 | 0.02 -0.01 -0.08 | 0.00 0.02 | -1.38 -1.38", "O5 | 0.76 2.93 -0.26 | -0.04 -0.04 -0.01 | 0.00 0.00 | -1.35 -1.35", "O6 | -2.70 -0.24 0.48 | -0.02 0.01 0.01 | 0.00 0.00 | -1.41 -1.41", "O7 | 2.60 -0.24 0.51 | -0.01 -0.01 -0.01 | 0.00 0.00 | -1.39 -1.40", "O8 | 2.97 2.28 0.72 | -0.02 0.00 0.01 | 0.00 0.01 | -1.40 -1.41", "O9 | 3.41 2.38 -1.89 | 0.01 -0.01 -0.01 | 0.00 0.00 | -1.41 -1.41", "O10 | -1.27 2.31 -4.55 | 0.01 0.00 0.01 | 0.00 0.01 | -1.39 -1.40", "Hf6 | 2.27 3.37 -3.49 | 0.01 0.01 -0.01 | 0.00 0.01 | 2.78 2.77"]}, "curves_in_HSE06": {"columns": "x | Q in u½Å | the cell's energy in eV above its own minimum, of N_O–N_O(0) | of N_O–N_O(-1). Brackets mark a point that the curve leaves out, as one charge's electrons are changing their state there or before it, and a dash one that wasn't obtained.", "points": ["-1.50 | -5.74 | 2.617 | –", "-1.12 | -4.29 | 1.415 | –", "-0.75 | -2.87 | 0.612 | –", "-0.37 | -1.42 | 0.146 | (1.017)", "0.00 | 0.00 | 0.000 | 0.763", "0.25 | 0.96 | 0.064 | 0.470", "0.50 | 1.91 | 0.252 | 0.222", "0.75 | 2.87 | 0.563 | 0.058", "1.00 | 3.83 | 0.994 | 0.000", "1.39 | 5.33 | 1.910 | 0.158", "1.76 | 6.73 | 3.027 | 0.617", "2.12 | 8.13 | 4.397 | 1.414", "2.50 | 9.57 | 6.058 | 2.612"]}, "host_crystal": {"primitive_cell_Å": ["5.1136 0.0000 -0.0068", "0.0000 5.1816 0.0000", "-0.8647 0.0000 5.2237"], "supercell_matrix": [[-1, 2, -1], [1, 2, 1], [2, -1, -1]], "nearest_image_Å": 12.4, "means_over_directions_in_r²SCAN": {"optical_permittivity": 4.55, "static_permittivity": 17.6, "mean_longitudinal_optical_phonon_meV": 83}, "masses_of_one_band_and_valley_in_HSE06": {"electron": {"density_of_states": 1.6, "harmonic_mean": 1.3}, "hole": {"density_of_states": 3.1, "harmonic_mean": 2.7}}}, "notes_on_the_results": {"notes_with_values_in_HSE06_unless_they_name_another_method": ["In N_O–N_O(0), N has left its site.", "N_O–N_O(0) is never the lowest charge (a negative U), by at least 0.34 eV: +1 and -2 are equal at 2.63 eV from the valence band's edge, though their lowest states and its own aren't all on one kind of site.", "This N_O–N_O(-1) lies 2.02 eV above the lowest that was found at that charge, which lies on site 1 of O's 2 kinds (4 Hf at a mean 2.20 Å in the crystal) and site 1 of O's 2 kinds (4 Hf at a mean 2.20 Å in the crystal). The level between the two charges' lowest states, which needs a change of site, is at 2.95 eV from the valence band's edge.", "In N_O–N_O(-1), N has left its site.", "N_O–N_O(-1) is never the lowest charge (a negative U), by at least 0.66 eV: +1 and -2 are equal at 2.63 eV from the valence band's edge, though their lowest states and its own aren't all on one kind of site."]}, "run_times": ["HSE06 relaxation and search for lower electronic states in our DFT code, 4 runs (144 atoms): 31 to 36 s each on one H100.", "HSE06 in our DFT code: both charges' relaxations, the points of both curves, and the searches for lower electronic states (144 atoms): 244 s on one H100.", "HSE06 relaxation of the perfect supercell, and band edges in the primitive cell, in our DFT code (144 atoms): 19 s on one H200.", "HSE06 electron–phonon couplings with the band edges in our DFT code (144 atoms): 164 s on one H100.", "DD-r²SCAN in our DFT code: both charges' relaxations, the points of both curves, and the searches for lower electronic states (144 atoms): 275 s on one H100.", "DD-r²SCAN relaxation of the perfect supercell, and band edges in the primitive cell, in our DFT code (144 atoms): 17 s on one H200.", "HISS in our DFT code: both charges' relaxations, the points of both curves, and the searches for lower electronic states (144 atoms): 296 s on one H100.", "HISS relaxation of the perfect supercell, and band edges in the primitive cell, in our DFT code (144 atoms): 49 s on one H200.", "r²SCAN in our DFT code: both charges' relaxations, the points of both curves, and the searches for lower electronic states (144 atoms): 1,321 s on 32 vCPUs (AMD EPYC 9755).", "r²SCAN relaxation of the perfect supercell, and band edges in the primitive cell, in our DFT code (144 atoms): 20 s on 32 vCPUs (AMD EPYC)."]}